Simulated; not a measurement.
{"formula": "ZrNbB4", "space_group": "P6/mmm", "property": "phonon-limited electrical resistivity", "method": {"name": "Harmonic phonons and their coupling to the electrons by linear response in r²SCAN, without spin–orbit coupling, and then the Boltzmann equation, whose result our own script scales to the converged plasma energy", "program": "dft", "known_error": "In our tests it gave 0.35 to 1.6 times the measured resistivities of 37 compounds, and typically 0.85 times."}, "notes": ["The mesh of phonons stands for a supercell 13 Å wide. The electrons' smearing of 0.4 eV, with which the phonons were calculated, can hide a weak charge-density wave. For the sums over the Fermi surface, the phonons and their coupling were interpolated onto a much denser mesh.", "The resistivity that is given without an axis is the inverse of the conductivity's mean over directions, the mean free path is a mean too, and the plasma energy a root mean square.", "The mean free path isn't scaled to the converged plasma energy, and its convergence with the mesh for the Fermi surface wasn't checked. With an eighth of the points on the mesh for the Fermi surface, the resistivity comes out within 1%, and the wire's differs by under 1%. The full mesh's density of states is within 3% of the converged one. The phonons' own mesh wasn't refined.", "In our tests on 20 superconductors, λ in r²SCAN was typically 1.5 times the value inferred from experiment."], "values": {"resistivity_300K_microohm_cm": 6.6, "resistivity_by_axis_300K_microohm_cm": {"a": 6.2, "c": 7.8}, "resistivity_rise_300K_percent_per_K": 0.49, "resistivity_77K_microohm_cm": 0.41, "resistivity_of_8nm_wire_along_best_of_three_axes_300K_microohm_cm": 16, "current_weighted_mean_free_path_300K_nm": 15, "drude_lifetime_300K_fs": 15, "electronic_thermal_conductivity_by_wiedemann_franz_300K_W_per_m_K": 110, "plasma_energy_eV": 7.0, "plasma_energy_by_axis_eV": {"a": 7.2, "c": 6.6}, "root_mean_square_fermi_speed_1e6_m_per_s": 0.9, "states_of_both_spins_at_fermi_level_per_eV_per_atom": 0.22, "electron_phonon_coupling_lambda": 0.37, "transport_electron_phonon_coupling": 0.37, "phonon_energy_below_which_half_of_the_transport_coupling_lies_meV": 29, "phonon_energy_below_which_half_of_the_resistivity_at_77K_lies_meV": 26}, "structure": {"cell": {"a": 3.133, "c": 6.866}, "sites": [["Zr", "1a", 0, 0, 0], ["Nb", "1b", 0, 0, 0.5], ["B", "4h", "1/3", "2/3", 0.2583]], "relaxed_in": "r²SCAN", "starting_structure": "a calculated one from the Materials Project"}, "ground_state": {"method": "r²SCAN", "program": "dft", "energy_above_hull_meV_per_atom": 0, "magnetic_order": "none"}, "notes_on_the_results": {"notes": ["In μΩ cm, the resistivity is 1207 times the transport coupling, λ_tr, over the square of the plasma energy in eV, times 0.75 for how fully 300 K excites the phonons, and times 0.96 for the rest: the current favours the states that scatter least, and the bands change within kT of the Fermi level. The rise with temperature and the value at 77 K are by Ziman's formula, which at 77 K lay 10 to 80% above the full Boltzmann equation in our tests.", "The wire is a square one along a, the best of three directions at right angles, whose walls scatter every electron diffusely. Wires in other directions may differ: in our two tests on cubic metals, they gave up to 7% more in NiAl, and about twice as much in ReO₃."]}, "run_times": {"this_property": ["r²SCAN single point, 2 runs (6 atoms): 7 s (256 k-points) and 9 s (1,792 k-points) on 4 vCPUs (Intel Xeon).", "r²SCAN relaxation (6 atoms, 864 k-points, 5 steps): 9 s on 4 vCPUs (Intel Xeon).", "r²SCAN DFPT electron–phonon coupling with its ground state, Boltzmann resistivity and Eliashberg equations (6 atoms, 864 k-points, 32-point q-mesh, 10,976-point fine k- and q-mesh): 9.8 min on 16 vCPUs (Intel Xeon).", "Together these used 2.6 vCPU-hours."]}}